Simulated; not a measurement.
{"formula": "Zn2SnO4", "space_group": "P4_122", "property": "point defect", "of": {"defect": "Li on Zn's site", "site": ["Zn", "4a", 0, 0.2249, 0]}, "method": {"name": "DD-RSH-CAM supercell at one k-point, with the atoms relaxed from where r²SCAN left them after a search in PBEsol, and corrected for its size, with r²SCAN's changes of energy in a larger supercell of 280 atoms", "program": "VASP 6.6.1, with our DFT code for the band gap and the permittivities, and pydefect 0.10.1 for the correction", "known_error": "Four deep acceptors' levels were 0.4 to 1.2 eV deeper than measured; those tests had no larger supercell and no relaxation in the hybrid."}, "notes": ["This Li has no valence electron left to give once the defect's charge is −1, so at +1 the further holes are on the host's atoms, some of which may have formed a new bond. Only the nearest neighbours are listed, so longer bonds may be left out. An element's sites are numbered in the order in which the structure lists them.", "The remaining notes are on the crystal's structure and ground state.", "The gap of an oxide of Zn, Cd, In or tetravalent Sn in r²SCAN is often half the real one."], "caution": "Some of these results are doubtful; see the notes after them.", "values": {"host_band_gap_eV": 4.81, "stable_charges": [1, 0, -1], "transition_levels": [{"charges": "+1/0", "above_valence_band_eV": 1.47, "below_conduction_band_eV": 3.34}, {"charges": "0/-1", "above_valence_band_eV": 1.94, "below_conduction_band_eV": 2.87}], "capture_of_a_carrier": {"charge_before": 0, "captures": "electron", "zero_phonon_line_eV": 2.87, "relaxation_energy_eV": 1.47, "mean_phonon_energy_meV": 50, "huang_rhys_factor": 29.7, "classical_barrier_to_nonradiative_capture_eV": 0.33, "emission_peak_if_radiative_eV": 1.4, "emission_width_at_300_K_eV": 0.74}}, "structure": {"cell": {"a": 6.133, "c": 8.615}, "sites": [["Zn", "4a", 0, 0.2249, 0], ["Zn", "4c", 0.2538, 0.2538, 0.375], ["Sn", "4b", 0.5, 0.234, 0], ["O", "8d", 0.0102, 0.2554, 0.7561], ["O", "8d", 0.2574, 0.4776, 0.9901]], "relaxed_in": "r²SCAN", "starting_structure": "a calculated one from the Alexandria database"}, "ground_state": {"method": "r²SCAN", "program": "our DFT code", "energy_above_hull_meV_per_atom": 8, "magnetic_order": "none"}, "notes_on_the_results": {"notes": ["Charges from +1 to −1 were calculated, in a supercell of 112 atoms whose images lie 12.2 Å apart. There, at one mean-value k-point, away from Γ, VASP relaxed 30 defect structures with PBEsol, and then, with r²SCAN, the best at each charge that the defect held. A relaxation stops, often at its first step in the second functional, once it is predicted to gain under 4 meV more in the first or 8 meV in the second, and that gain is counted. One that runs out of steps may have up to 50 meV left. The size correction (after Kumagai and Oba) uses a static permittivity of 11.0. Each of two sites of Zn had its own search through the charges. The numbers here are for the site Zn1, on which the defect costs least in r²SCAN, to within 0.05 eV, at a charge of 0.", "VASP then relaxed the perfect cell and four of the defect's structures in DD-RSH-CAM, on the same lattice. The perfect cell's atoms moved by up to 0.03 Å, which gained 0.46 eV, and the defect's structures were given the same moves beforehand. The valence-band top is the perfect cell's highest level, moved by r²SCAN's step from its k-point to the true top. The gap of 4.81 eV is DD-RSH-CAM's by our DFT code on r²SCAN's structure, plus the 0.08 eV by which relaxing widened it at the cell's k-point. These values leave out spin–orbit coupling, which hardly changes the ground state's gap. DD-RSH-CAM's share of exact exchange falls from 100% at short range to 24% at long range, which is the inverse of the crystal's electronic permittivity, and is half way between at 0.3 Å.", "With r²SCAN, VASP also relaxed the states that are stable or nearly so in a larger supercell, of 280 atoms whose images lie 16.2 Å apart, and corrected them likewise. That changed their energies by −0.02 eV at +1, +0.01 eV at 0 and −0.02 eV at −1. DD-RSH-CAM wasn't run in that cell, and its energies at those charges are given the same changes.", "As the Fermi level rises through the gap, the defect's charge goes from +1 to 0, then −1. (+1/0) lies 1.47 eV above the valence-band top and 3.34 eV below the conduction-band bottom. (0/−1) lies 1.94 eV above the valence-band top and 2.87 eV below the conduction-band bottom.", "Counting from the valence-band top, the study from r²SCAN's energies, in HSE06's gap of 3.3 eV, has (+1/0) unsettled at 0.20 eV; (0/−1) at 0.88 eV. That puts (0/−1) 2.38 eV below HSE06's conduction-band bottom. That study's energy at a charge of 0 isn't plain r²SCAN's, whose self-interaction tends to spread a carrier. The trapped hole's energy is taken from its orbital, as calculated in the same structure without that carrier.", "At a charge of −1, it has 6 O at 2.05 to 2.29 Å, where Zn had 6 O at 2.05 to 2.21 Å. At a charge of 0, with one unpaired electron and 89% of the atoms' spin on one O, it has 5 O at 1.92 to 2.38 Å, where Zn had 6 O at 2.05 to 2.21 Å (of which 1 O is now 2.62 Å away), and lies 0.3 Å off the site. At a charge of +1, it has 5 O at 1.94 to 2.10 Å, where Zn had 6 O at 2.05 to 2.21 Å (of which 1 O is now 2.43 Å away), and lies 0.3 Å off the site, and 2 O atoms have moved 0.8 to 0.9 Å off their sites.", "The defect's own relaxation in DD-RSH-CAM gained 0.13 eV at +1, 0.84 eV at 0 and 0.01 eV at −1. With self-interaction taken out, the study in r²SCAN traps a hole 0.88 eV from the valence-band top, at a charge of 0. Methods can differ by half an eV or more on such a carrier, even on one structure.", "At a charge of 0 the defect can capture an electron from the conduction-band bottom, which frees 2.87 eV. The atoms then move, by 3.2 amu^½ Å in mass-weighted distance, and give 1.47 eV to phonons, so the emission peaks at 1.40 eV. Of that relaxation, 0.29 eV is the correction for the cell's size, mostly for the ions' polarisation beyond it. The motion and its forces are only those within the cell. By the forces that set off that motion, the phonons' mean energy is 50 meV, and so the Huang–Rhys factor is 30. That makes the band 0.64 eV wide at half its height in the cold, and 0.74 eV at 300 K. The two states' parabolas cross 0.33 eV up, which is the classical barrier to capture without light. Any error in DD-RSH-CAM's gap passes into these energies. Stiff modes rule the phonons' mean energy, so the Huang–Rhys factor is a lower bound. This hybrid's light wasn't checked against measurement.", "The levels on the other site are only for information, and are from r²SCAN's energies in the first supercell, counted from HSE06's valence-band top. On Zn2 it costs 0.23 eV more in mid-gap, and has (0/−1) at 0.92 eV.", "In the study in r²SCAN, the last hole at a charge of +1 is bound hardly more deeply, if at all, than one that traps itself in the perfect crystal, which gains 0.42 eV with its self-interaction avoided. So it may belong or pass to the host, and that charge may not be stable. In our tests on nine oxides of Zn, Cd or main-group metals, DD-RSH-CAM's gap was always wider than the measured one, by 0.7 eV on average. So this gap may be too wide, and levels may lie nearer one edge or both than is given."]}, "run_times": {"this_property": ["Our DFT code, r²SCAN DFPT permittivity and Born charges with their ground state (28 atoms, 54 k-points, further k-points of its own for the field's response): 70 s on 16 vCPUs (AMD EPYC).", "Our DFT code, RPA@r²SCAN dielectric matrix at one q-point with its ground state (28 atoms, 2 k-points, 1,352 empty bands, 150 eV screening cutoff): 41 s on 16 vCPUs (AMD EPYC).", "Our DFT code, DD-RSH-CAM single point (28 atoms, 32 k-points): 1.7 min on 16 vCPUs (AMD EPYC).", "Our DFT code, DD-RSH-CAM's screened stand-in single point with band energies (28 atoms, 32 k-points, bands at 2 k-points): 2.4 min on 16 vCPUs (AMD EPYC).", "Our DFT code, HSE06 single point with band energies (28 atoms, 32 k-points, bands at 2 k-points): 2.3 min on 16 vCPUs (AMD EPYC).", "Our DFT code, r²SCAN single point with band energies (28 atoms, 64 k-points, bands at 4 k-points): 20 s on 4 vCPUs (AMD EPYC).", "Our DFT code, r²SCAN DFPT Γ-point phonons, permittivity and Born charges with their ground state (28 atoms, 54 k-points, further k-points of its own for the field's response): 2.7 min on 16 vCPUs (AMD EPYC).", "pydefect, finite-size charge corrections, 45 runs: 2 to 3 s each on 4 vCPUs, summing to 1.9 min.", "Its runs, timed or not, include those on the perfect crystal, and the semilocal search for the defect's structures."]}}